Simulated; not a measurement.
{"series": "On fluorinated bixbyite In₂O₃(111), with 3.4 F per nm², a reagent hands one CH₃ to one In atom, and leaves with one of the surface's halogen atoms", "what_changes": "the reagent", "about": "These values are gathered from the members' own records, and the series may have further members that aren't given here. A pair of members is compared in the methods that have both. The methods disagree on it if two put it in opposite orders, each by more than any stated margin, and it's otherwise too close to tell if one is within that margin. Signs are counted likewise. A percentage is null where the mean size is within the margin. Agreement between methods doesn't show that they're right.", "quantities": [{"quantity": "the barrier from the lowest earlier minimum on the surface to the saddle, in eV", "methods_and_checks": ["A model of a step in thermal atomic layer etching. Materials and reagents are varied systematically, so this pair needn't be a known or workable etch. A star marks what is bound to the surface. Each gas is the one written molecule, though some would condense or form dimers, as those of Al and Ga do strongly. Plane-wave PAW DFT on slabs in the DFT code, with no zero-point terms. A learned potential proposed the structures, r²SCAN+rVV10 converged them, and any other method is a single point on those. This sort missed our check against the temperatures at which chlorosilanes begin to exchange Cl for F on fluoride powders, which tests only an order. Over 14 cases, the path's highest point over the free reagent in r²SCAN+rVV10 put 16 of 22 like pairs (73%) in the measured order, where the mark was 75% and chance gives 50%. No other reagent or sort of surface was tested. Si(CH₃)₄, which doesn't react, lay above SiCl₄ on 5 of the 5 fluorides that have both values, where the mark was 5 of 6. No single step's measured barrier was found. RPBE has no dispersion term, so can put a state that dispersion binds, as it does a large adsorbed molecule, far too high. The methods' agreement is therefore also counted without it. A search with twice the effort and another seed led DFT to a highest saddle or a product over 0.1 eV lower in 8 of 28 repeated cases (by up to 1.19 eV), and to another sort of outcome in 3. On bare oxides alone, it found a lower one in 4 of 7. "], "members": [{"member": "Al(CH₃)₃", "note": "F* + Al(CH₃)₃ → CH₃* + AlF(CH₃)₂. Al goes to a bridging F that isn't bonded to that In atom. The Al–F bond is already made at the path's start, and its forming may have a barrier. In r²SCAN+rVV10 this path's own products lie 0.6 eV above the saddle. Its own record lists a doubt. It counts from the gas bound at another site.", "r²SCAN+rVV10": 1.41, "HSE06-D3(BJ)": 1.42, "rev-vdW-DF2": 1.25, "RPBE": 0.94}, {"member": "AlCl(CH₃)₂", "note": "F* + AlCl(CH₃)₂ → CH₃* + AlFCl(CH₃). Al goes to a bridging F of the same In atom. The Al–F bond is already made at the path's start, and its forming may have a barrier. In r²SCAN+rVV10 this path's own products lie 0.7 eV above the saddle. No path was converged up to one of its minima, so a higher saddle may lie there. Its own record lists a doubt. It counts from the gas bound at another site.", "r²SCAN+rVV10": 1.75, "HSE06-D3(BJ)": 1.77, "rev-vdW-DF2": 1.6, "RPBE": 1.66, "ωB97M-V": 1.74}, {"member": "In(CH₃)₃", "note": "F* + In(CH₃)₃ → CH₃* + InF(CH₃)₂. In goes to a bridging F of the same In atom. The In–F bond is already made at the path's start, and its forming may have a barrier. The barrier counts from a state in which one of the gas's ligands is also bonded to another metal atom than the reacting one, and so includes its release from there. In r²SCAN+rVV10 this path's own products lie 1.0 eV above the saddle. No path was converged up to one of its minima, so a higher saddle may lie there. Its own record lists a doubt. It counts from the gas bound at another site.", "r²SCAN+rVV10": 0.99, "HSE06-D3(BJ)": 1.0, "rev-vdW-DF2": 0.87, "RPBE": 0.74}, {"member": "Si(CH₃)₄", "note": "F* + Si(CH₃)₄ → CH₃* + SiF(CH₃)₃. Si goes to a bridging F of the same In atom. Its own record lists a doubt. It counts from the gas bound at another site.", "r²SCAN+rVV10": 1.95, "HSE06-D3(BJ)": 1.96, "rev-vdW-DF2": 1.79, "RPBE": 2.08, "ωB97M-V": 1.89}, {"member": "Zn(CH₃)₂", "note": "F* + Zn(CH₃)₂ → CH₃* + ZnF(CH₃). Zn goes to a bridging F of the same In atom. In r²SCAN+rVV10 this path's own products lie 0.7 eV above the saddle. No path was converged up to one of its minima, so a higher saddle may lie there. Its own record lists a doubt. It counts from the gas bound at another site.", "HSE06-D3(BJ)": 1.14, "rev-vdW-DF2": 1.01, "RPBE": 0.94, "ωB97M-V": 1.1}]}, {"quantity": "the largest rise on the whole way from the reactants to the products, any desorption included, in eV", "methods_and_checks": ["A model of a step in thermal atomic layer etching. Materials and reagents are varied systematically, so this pair needn't be a known or workable etch. A star marks what is bound to the surface. Each gas is the one written molecule, though some would condense or form dimers, as those of Al and Ga do strongly. Plane-wave PAW DFT on slabs in the DFT code, with no zero-point terms. A learned potential proposed the structures, r²SCAN+rVV10 converged them, and any other method is a single point on those. This sort missed our check against the temperatures at which chlorosilanes begin to exchange Cl for F on fluoride powders, which tests only an order. Over 14 cases, the path's highest point over the free reagent in r²SCAN+rVV10 put 16 of 22 like pairs (73%) in the measured order, where the mark was 75% and chance gives 50%. No other reagent or sort of surface was tested. Si(CH₃)₄, which doesn't react, lay above SiCl₄ on 5 of the 5 fluorides that have both values, where the mark was 5 of 6. No single step's measured barrier was found. RPBE has no dispersion term, so can put a state that dispersion binds, as it does a large adsorbed molecule, far too high. The methods' agreement is therefore also counted without it. A search with twice the effort and another seed led DFT to a highest saddle or a product over 0.1 eV lower in 8 of 28 repeated cases (by up to 1.19 eV), and to another sort of outcome in 3. On bare oxides alone, it found a lower one in 4 of 7. "], "members": [{"member": "Al(CH₃)₃", "note": "F* + Al(CH₃)₃ → CH₃* + AlF(CH₃)₂. Al goes to a bridging F that isn't bonded to that In atom. The Al–F bond is already made at the path's start, and its forming may have a barrier. In r²SCAN+rVV10 this path's own products lie 0.6 eV above the saddle. Its own record lists a doubt.", "r²SCAN+rVV10": 2.55, "HSE06-D3(BJ)": 2.57, "rev-vdW-DF2": 2.07, "RPBE": 1.17}, {"member": "AlCl(CH₃)₂", "note": "F* + AlCl(CH₃)₂ → CH₃* + AlFCl(CH₃). Al goes to a bridging F of the same In atom. The Al–F bond is already made at the path's start, and its forming may have a barrier. In r²SCAN+rVV10 this path's own products lie 0.7 eV above the saddle. No path was converged up to one of its minima, so a higher saddle may lie there. Its own record lists a doubt.", "r²SCAN+rVV10": 3.07, "HSE06-D3(BJ)": 3.11, "rev-vdW-DF2": 2.58, "RPBE": 1.67, "ωB97M-V": 3.02}, {"member": "In(CH₃)₃", "note": "F* + In(CH₃)₃ → CH₃* + InF(CH₃)₂. In goes to a bridging F of the same In atom. The In–F bond is already made at the path's start, and its forming may have a barrier. The barrier counts from a state in which one of the gas's ligands is also bonded to another metal atom than the reacting one, and so includes its release from there. In r²SCAN+rVV10 this path's own products lie 1.0 eV above the saddle. No path was converged up to one of its minima, so a higher saddle may lie there. Its own record lists a doubt.", "r²SCAN+rVV10": 2.32, "HSE06-D3(BJ)": 2.35, "rev-vdW-DF2": 1.87, "RPBE": 0.99}, {"member": "Si(CH₃)₄", "note": "F* + Si(CH₃)₄ → CH₃* + SiF(CH₃)₃. Si goes to a bridging F of the same In atom. Its own record lists a doubt. It counts from the gas bound at another site.", "r²SCAN+rVV10": 1.95, "HSE06-D3(BJ)": 1.96, "rev-vdW-DF2": 1.79, "RPBE": 2.4, "ωB97M-V": 1.89}, {"member": "Zn(CH₃)₂", "note": "F* + Zn(CH₃)₂ → CH₃* + ZnF(CH₃). Zn goes to a bridging F of the same In atom. In r²SCAN+rVV10 this path's own products lie 0.7 eV above the saddle. No path was converged up to one of its minima, so a higher saddle may lie there. Its own record lists a doubt. It counts from the gas bound at another site.", "HSE06-D3(BJ)": 1.71, "rev-vdW-DF2": 1.32, "RPBE": 1.34, "ωB97M-V": 1.74}]}, {"quantity": "the saddle's energy from the gas, in eV", "methods_and_checks": ["A model of a step in thermal atomic layer etching. Materials and reagents are varied systematically, so this pair needn't be a known or workable etch. A star marks what is bound to the surface. Each gas is the one written molecule, though some would condense or form dimers, as those of Al and Ga do strongly. Plane-wave PAW DFT on slabs in the DFT code, with no zero-point terms. A learned potential proposed the structures, r²SCAN+rVV10 converged them, and any other method is a single point on those. This sort missed our check against the temperatures at which chlorosilanes begin to exchange Cl for F on fluoride powders, which tests only an order. Over 14 cases, the path's highest point over the free reagent in r²SCAN+rVV10 put 16 of 22 like pairs (73%) in the measured order, where the mark was 75% and chance gives 50%. No other reagent or sort of surface was tested. Si(CH₃)₄, which doesn't react, lay above SiCl₄ on 5 of the 5 fluorides that have both values, where the mark was 5 of 6. No single step's measured barrier was found. RPBE has no dispersion term, so can put a state that dispersion binds, as it does a large adsorbed molecule, far too high. The methods' agreement is therefore also counted without it. A search with twice the effort and another seed led DFT to a highest saddle or a product over 0.1 eV lower in 8 of 28 repeated cases (by up to 1.19 eV), and to another sort of outcome in 3. On bare oxides alone, it found a lower one in 4 of 7. "], "members": [{"member": "Al(CH₃)₃", "note": "F* + Al(CH₃)₃ → CH₃* + AlF(CH₃)₂. Al goes to a bridging F that isn't bonded to that In atom. The Al–F bond is already made at the path's start, and its forming may have a barrier. In r²SCAN+rVV10 this path's own products lie 0.6 eV above the saddle. Its own record lists a doubt.", "r²SCAN+rVV10": -0.65, "HSE06-D3(BJ)": -0.66, "rev-vdW-DF2": -0.36, "RPBE": 0.57}, {"member": "AlCl(CH₃)₂", "note": "F* + AlCl(CH₃)₂ → CH₃* + AlFCl(CH₃). Al goes to a bridging F of the same In atom. The Al–F bond is already made at the path's start, and its forming may have a barrier. In r²SCAN+rVV10 this path's own products lie 0.7 eV above the saddle. No path was converged up to one of its minima, so a higher saddle may lie there. Its own record lists a doubt.", "r²SCAN+rVV10": -0.6, "HSE06-D3(BJ)": -0.69, "rev-vdW-DF2": -0.37, "RPBE": 0.65, "ωB97M-V": -0.6}, {"member": "In(CH₃)₃", "note": "F* + In(CH₃)₃ → CH₃* + InF(CH₃)₂. In goes to a bridging F of the same In atom. The In–F bond is already made at the path's start, and its forming may have a barrier. The barrier counts from a state in which one of the gas's ligands is also bonded to another metal atom than the reacting one, and so includes its release from there. In r²SCAN+rVV10 this path's own products lie 1.0 eV above the saddle. No path was converged up to one of its minima, so a higher saddle may lie there. Its own record lists a doubt.", "r²SCAN+rVV10": -0.25, "HSE06-D3(BJ)": -0.24, "rev-vdW-DF2": -0.04}, {"member": "Si(CH₃)₄", "note": "F* + Si(CH₃)₄ → CH₃* + SiF(CH₃)₃. Si goes to a bridging F of the same In atom. Its own record lists a doubt.", "r²SCAN+rVV10": 1.25, "HSE06-D3(BJ)": 1.18, "rev-vdW-DF2": 1.28, "RPBE": 2.4, "ωB97M-V": 1.19}, {"member": "Zn(CH₃)₂", "note": "F* + Zn(CH₃)₂ → CH₃* + ZnF(CH₃). Zn goes to a bridging F of the same In atom. In r²SCAN+rVV10 this path's own products lie 0.7 eV above the saddle. No path was converged up to one of its minima, so a higher saddle may lie there. Its own record lists a doubt.", "r²SCAN+rVV10": 0.18, "HSE06-D3(BJ)": 0.21, "rev-vdW-DF2": 0.45, "RPBE": 1.34, "ωB97M-V": 0.23}]}, {"quantity": "the adsorption energy, in eV", "methods_and_checks": ["A model of a step in thermal atomic layer etching. Materials and reagents are varied systematically, so this pair needn't be a known or workable etch. A star marks what is bound to the surface. Each gas is the one written molecule, though some would condense or form dimers, as those of Al and Ga do strongly. Plane-wave PAW DFT on slabs in the DFT code, with no zero-point terms. A learned potential proposed the structures, r²SCAN+rVV10 converged them, and any other method is a single point on those. This sort missed our check against the temperatures at which chlorosilanes begin to exchange Cl for F on fluoride powders, which tests only an order. Over 14 cases, the path's highest point over the free reagent in r²SCAN+rVV10 put 16 of 22 like pairs (73%) in the measured order, where the mark was 75% and chance gives 50%. No other reagent or sort of surface was tested. Si(CH₃)₄, which doesn't react, lay above SiCl₄ on 5 of the 5 fluorides that have both values, where the mark was 5 of 6. No single step's measured barrier was found. RPBE has no dispersion term, so can put a state that dispersion binds, as it does a large adsorbed molecule, far too high. The methods' agreement is therefore also counted without it. A search with twice the effort and another seed led DFT to a highest saddle or a product over 0.1 eV lower in 8 of 28 repeated cases (by up to 1.19 eV), and to another sort of outcome in 3. On bare oxides alone, it found a lower one in 4 of 7. "], "members": [{"member": "Al(CH₃)₃", "note": "F* + Al(CH₃)₃ → CH₃* + AlF(CH₃)₂. The gas is bound as an adduct, by its Al to the surface's O. Its own record lists a doubt.", "r²SCAN+rVV10": -2.06, "HSE06-D3(BJ)": -2.09, "rev-vdW-DF2": -1.61, "RPBE": -0.37}, {"member": "AlCl(CH₃)₂", "note": "F* + AlCl(CH₃)₂ → CH₃* + AlFCl(CH₃). The gas is bound as an adduct, by its Al to the surface's F. Its own record lists a doubt.", "r²SCAN+rVV10": -2.35, "HSE06-D3(BJ)": -2.46, "rev-vdW-DF2": -1.96, "RPBE": -1.02, "ωB97M-V": -2.33}, {"member": "In(CH₃)₃", "note": "F* + In(CH₃)₃ → CH₃* + InF(CH₃)₂. The gas is bound as an adduct, by its In to the surface's F. Its own record lists a doubt.", "r²SCAN+rVV10": -1.24, "HSE06-D3(BJ)": -1.24, "rev-vdW-DF2": -0.91, "RPBE": 0.21}, {"member": "Si(CH₃)₄", "note": "F* + Si(CH₃)₄ → CH₃* + SiF(CH₃)₃. Its own record lists a doubt.", "r²SCAN+rVV10": -0.7, "HSE06-D3(BJ)": -0.78, "rev-vdW-DF2": -0.51, "RPBE": 0.32, "ωB97M-V": -0.71}, {"member": "Zn(CH₃)₂", "note": "F* + Zn(CH₃)₂ → CH₃* + ZnF(CH₃). The gas is bound as an adduct, by its Zn to the surface's F. Its own record lists a doubt.", "HSE06-D3(BJ)": -0.93, "rev-vdW-DF2": -0.56, "RPBE": 0.39, "ωB97M-V": -0.87}]}, {"quantity": "the reaction energy, in eV", "methods_and_checks": ["A model of a step in thermal atomic layer etching. Materials and reagents are varied systematically, so this pair needn't be a known or workable etch. A star marks what is bound to the surface. Each gas is the one written molecule, though some would condense or form dimers, as those of Al and Ga do strongly. Plane-wave PAW DFT on slabs in the DFT code, with no zero-point terms. A learned potential proposed the structures, r²SCAN+rVV10 converged them, and any other method is a single point on those. This sort missed our check against the temperatures at which chlorosilanes begin to exchange Cl for F on fluoride powders, which tests only an order. Over 14 cases, the path's highest point over the free reagent in r²SCAN+rVV10 put 16 of 22 like pairs (73%) in the measured order, where the mark was 75% and chance gives 50%. No other reagent or sort of surface was tested. Si(CH₃)₄, which doesn't react, lay above SiCl₄ on 5 of the 5 fluorides that have both values, where the mark was 5 of 6. No single step's measured barrier was found. RPBE has no dispersion term, so can put a state that dispersion binds, as it does a large adsorbed molecule, far too high. The methods' agreement is therefore also counted without it. A search with twice the effort and another seed led DFT to a highest saddle or a product over 0.1 eV lower in 8 of 28 repeated cases (by up to 1.19 eV), and to another sort of outcome in 3. On bare oxides alone, it found a lower one in 4 of 7. "], "members": [{"member": "Al(CH₃)₃", "note": "F* + Al(CH₃)₃ → CH₃* + AlF(CH₃)₂. Its own record lists a doubt.", "r²SCAN+rVV10": -0.09, "HSE06-D3(BJ)": -0.19, "rev-vdW-DF2": -0.21, "RPBE": -0.03}, {"member": "AlCl(CH₃)₂", "note": "F* + AlCl(CH₃)₂ → CH₃* + AlFCl(CH₃). Its own record lists a doubt.", "r²SCAN+rVV10": 0.07, "HSE06-D3(BJ)": -0.03, "rev-vdW-DF2": -0.04, "RPBE": 0.13, "ωB97M-V": 0.03}, {"member": "In(CH₃)₃", "note": "F* + In(CH₃)₃ → CH₃* + InF(CH₃)₂. Its own record lists a doubt.", "r²SCAN+rVV10": 0.71, "HSE06-D3(BJ)": 0.63, "rev-vdW-DF2": 0.56, "RPBE": 0.7}, {"member": "Si(CH₃)₄", "note": "F* + Si(CH₃)₄ → CH₃* + SiF(CH₃)₃. Its own record lists a doubt.", "r²SCAN+rVV10": 0.39, "HSE06-D3(BJ)": 0.29, "rev-vdW-DF2": 0.3, "RPBE": 0.45, "ωB97M-V": 0.34}, {"member": "Zn(CH₃)₂", "note": "F* + Zn(CH₃)₂ → CH₃* + ZnF(CH₃). Its own record lists a doubt.", "r²SCAN+rVV10": 0.91, "HSE06-D3(BJ)": 0.78, "rev-vdW-DF2": 0.76, "RPBE": 0.91, "ωB97M-V": 0.87}], "agreement": {"margin": 0.03, "all methods but RPBE": {"on_each_member's_sign": {"agree": 4, "disagree": 1}, "on_each_pair's_order": {"agree": 10, "disagree": 0}}, "all methods": {"on_each_member's_sign": {"agree": 3, "disagree": 1, "too_close_to_tell": 1}, "on_each_pair's_order": {"agree": 10, "disagree": 0}}, "HSE06-D3(BJ) against r²SCAN+rVV10": {"on_each_member's_sign": {"agree": 4, "disagree": 0, "too_close_to_tell": 1}, "on_each_pair's_order": {"agree": 10, "disagree": 0}, "mean_difference": -0.102, "mean_absolute_difference_as_percent_of_the_mean_size": 23.5, "mean_absolute_difference_in_changes_between_members_as_percent_of_their_mean_size": 3.8}, "rev-vdW-DF2 against r²SCAN+rVV10": {"on_each_member's_sign": {"agree": 4, "disagree": 1}, "on_each_pair's_order": {"agree": 10, "disagree": 0}, "mean_difference": -0.124, "mean_absolute_difference_as_percent_of_the_mean_size": 28.6, "mean_absolute_difference_in_changes_between_members_as_percent_of_their_mean_size": 6.1}, "ωB97M-V against r²SCAN+rVV10": {"on_each_member's_sign": {"agree": 2, "disagree": 0, "too_close_to_tell": 1}, "on_each_pair's_order": {"agree": 3, "disagree": 0}, "mean_difference": -0.0433, "mean_absolute_difference_as_percent_of_the_mean_size": 9.5, "mean_absolute_difference_in_changes_between_members_as_percent_of_their_mean_size": 1.2}, "RPBE against r²SCAN+rVV10": {"on_each_member's_sign": {"agree": 4, "disagree": 0, "too_close_to_tell": 1}, "on_each_pair's_order": {"agree": 10, "disagree": 0}, "mean_difference": 0.034, "mean_absolute_difference_as_percent_of_the_mean_size": 8.8, "mean_absolute_difference_in_changes_between_members_as_percent_of_their_mean_size": 7.6}}}]}